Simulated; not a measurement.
{"material": "amorphous SiO₂/largely crystalline HfO₂ with an oxide layer of 75% Tb and 25% Sc", "family": "dipole layers between amorphous silica and largely crystalline hafnia", "design": {"dopant": "Sc", "codopant": "Tb", "share": 75}, "added_cations_1e14_per_cm2": {"Sc": 1.81, "Tb": 5.44}, "method": "Learned potentials made this structure. NEP89 quenched the two films, and PET-MAD relaxed them, and then, with every mass set to 25 u, melted the middle of the stack at 5000 K, held it at 3200 K for 4.5 ps, cooled it to 1400 K in 9 ps and then to 100 K, and relaxed it. r²SCAN in our DFT code at 500 eV (PAW, Γ point, dipole correction) then relaxed it for up to 12 steps, towards 0.12 eV/Å. Atoms tagged 0 stayed where the potentials put them, and those tagged 2 moved as one body. The undoped stacks' and crystalline oxides' values were calculated beforehand in our DFT code, with the same PAW files. A threshold shift is the vacuum step of a blank, which is the same stack with a layer of HfO₂, less this stack's. The learned potential is poor for open 4f shells, so it melted Y in place of Tb, and only the DFT relaxation tells the two apart. There Tb is trivalent, with its 4f electrons held in the core, so their levels are left out of the gap.", "check_against_measurements": "This method missed its check: for six elements, differences between mean shifts were 0.32 V off, where 0.25 was allowed and predicting no change gives 0.44. That supports a large change's direction, and not its size. The other quantities are unchecked. Measured with Sc alone, in other stacks: −0.05 V for a whole film of its oxide, with fixed charge taken out (Adachi et al., ECS Transactions 11(4), 157, 2007). No measured shift was compared for Tb.", "limits": "There is no silicon channel, gate metal or fixed charge, and the layer was put at the interface by hand. The potentials have no explicit long-range electrostatics. PET-MAD's energies favour large dipoles more than r²SCAN's do, so it probably exaggerates differences between layers. The slab's free faces can set its gap. The melt's height is fixed by an assumed volume for each oxide, which the added thickness mostly repeats.", "note": "This is one small glass. Its step scatters from glass to glass by 0.6 to 1.2 V, depending on the layer, so only the mean of many is a prediction. A state's shares are as our DFT code divides it among the atoms, and another division would give other shares.", "caution": "Some of these results are doubtful; see the notes after them.", "zero_of_the_shifts": "The blank only adds HfO₂ to HfO₂, which should shift nothing, yet its vacuum step lies 0.26 ± 0.05 V from that of the stack with no layer, for an unknown cause. So the zero of these shifts is unsure by about that much, and those from the blank were mostly more negative than the measured ones. This layer's mean shift is negative from the blank and positive from the stack with no layer, so the calculation doesn't show which way it moves a threshold.", "threshold_shift_of_all_cells_V": {"mean": -0.254, "standard_error": 0.078, "cells": 127, "mean_from_the_stack_with_no_layer": 0.014}, "r2SCAN": {"vacuum_step_hafnia_less_silica_eV": -1.438, "slab_gap_eV": 3.972, "highest_filled_state_shares": {"O": 0.94, "Si": 0.01, "Hf": 0.03, "Tb": 0.02, "Sc": 0.0}, "lowest_empty_state_shares": {"O": 0.39, "Si": 0.0, "Hf": 0.6, "Tb": 0.0, "Sc": 0.01}, "threshold_shift_V": 0.462, "largest_force_left_eV_per_angstrom": 0.079, "dopants": {"Sc": {"effective_coordination_number": 5.08, "oxygen_bond_angstrom": 2.077, "share_of_its_oxygens_on_Si": 0.36, "share_of_its_oxygens_on_Hf": 0.73}, "Tb": {"effective_coordination_number": 4.85, "oxygen_bond_angstrom": 2.243, "share_of_its_oxygens_on_Si": 0.47, "share_of_its_oxygens_on_Hf": 0.53}}, "Si_O_Si_bridges": 40, "oxygens_on_one_Si": 16, "O_O_bonds": 0}, "structure_from_the_learned_potentials": {"cell_angstrom": [10.5, 10.5, 29.0], "elements": "O O O O O O Si O Si Si Si O O O O O Si Si Si O O O O O O Si Si Si O O O Si O O O O Si O O O O Si O O O O Si Si O O Si Si O O Si O O O O O Si Si Si Si O O O Si O O O Si O O Hf O O Hf O Hf O O O Hf O Hf O O O O Hf O Hf Hf Hf Hf O O O O O O Hf O O O Hf O Hf O O O O Hf O O Hf Hf O O O Hf O O Hf O Hf O O O Hf Hf O O O Hf Hf O O O O Hf O O O O O Tb Sc O O O Sc O O O Tb O O O Tb Tb Tb Tb", "tags": "10111001101101000101001001100010000101111001000010001111001111100101010121112212222122111221211121121122211112112222121221122112211122122111222111111111111111111111", "positions_angstrom": [[7.878, 2.526, 9.907], [5.072, 6.774, 6.466], [6.169, 4.682, 9.475], [8.17, 4.32, 11.628], [0.264, 8.17, 11.877], [7.881, 7.636, 6.129], [1.552, 8.604, 6.471], [6.463, 8.553, 10.854], [4.633, 5.388, 9.609], [4.148, 9.952, 6.304], [7.367, 8.756, 9.551], [4.629, 6.933, 10.102], [2.979, 3.093, 6.373], [2.545, 0.24, 12.711], [3.766, 5.393, 8.196], [9.77, 1.144, 8.56], [4.413, 2.364, 6.604], [4.815, 1.0, 18.434], [8.202, 1.289, 8.964], [3.935, 4.516, 10.803], [1.189, 4.68, 7.955], [5.832, 3.13, 6.296], [9.128, 10.054, 12.137], [2.469, 7.542, 7.336], [9.342, 5.638, 5.407], [0.997, 6.713, 11.495], [3.884, 0.895, 11.991], [9.357, 4.074, 5.854], [6.7, 7.83, 8.32], [0.802, 9.751, 7.335], [1.058, 6.609, 9.868], [0.252, 5.694, 8.816], [4.373, 0.968, 5.756], [9.897, 6.681, 7.815], [2.63, 5.498, 5.872], [6.198, 5.997, 11.852], [3.447, 0.871, 8.758], [5.957, 2.99, 11.482], [0.48, 9.982, 10.016], [5.043, 4.215, 13.523], [10.431, 5.629, 12.098], [7.42, 2.819, 6.576], [1.883, 1.278, 8.574], [2.43, 6.736, 12.12], [0.444, 3.66, 5.766], [4.423, 2.023, 8.193], [1.805, 4.212, 6.498], [0.62, 0.262, 8.574], [1.107, 7.842, 14.408], [3.784, 10.035, 7.896], [9.432, 7.019, 6.275], [6.34, 7.835, 6.743], [5.27, 0.603, 12.788], [9.819, 4.713, 9.712], [5.5, 7.37, 11.43], [2.553, 2.927, 14.956], [8.34, 2.939, 5.168], [7.462, 1.465, 7.51], [4.845, 8.074, 12.738], [3.812, 0.644, 10.356], [4.588, 3.71, 12.056], [9.807, 4.351, 11.298], [1.866, 3.859, 16.129], [3.541, 6.37, 6.921], [8.438, 3.956, 7.252], [7.514, 10.39, 9.43], [2.795, 9.296, 5.598], [7.026, 3.772, 10.541], [5.598, 9.187, 6.178], [8.9, 8.354, 9.965], [0.24, 7.899, 5.732], [9.884, 9.213, 10.963], [7.63, 3.046, 21.814], [5.386, 4.145, 16.819], [2.097, 6.718, 19.696], [8.307, 6.674, 17.962], [7.63, 10.048, 21.814], [3.792, 1.293, 22.311], [6.368, 0.641, 18.844], [1.126, 6.542, 23.406], [7.674, 1.295, 23.771], [10.158, 6.544, 22.012], [10.157, 3.044, 22.014], [8.983, 3.125, 19.251], [2.421, 4.792, 23.782], [1.126, 3.042, 23.406], [8.53, 9.595, 17.938], [8.159, 3.876, 17.616], [7.003, 1.903, 15.104], [7.673, 4.794, 23.769], [6.381, 3.041, 23.401], [3.495, 8.23, 20.156], [9.044, 4.793, 22.298], [2.172, 2.951, 19.548], [1.797, 7.491, 16.259], [7.785, 10.03, 19.718], [10.48, 1.292, 23.827], [7.758, 7.333, 13.755], [2.602, 3.38, 17.553], [5.234, 1.291, 23.832], [0.336, 3.573, 19.224], [5.787, 6.169, 18.51], [1.127, 10.041, 23.407], [10.48, 4.794, 23.828], [2.38, 6.546, 21.825], [7.975, 4.566, 15.12], [8.938, 2.874, 15.724], [6.31, 8.438, 19.799], [7.187, 0.324, 16.645], [10.156, 10.042, 22.015], [3.156, 4.876, 19.844], [1.488, 1.114, 19.677], [4.904, 10.042, 22.019], [6.38, 6.541, 23.4], [2.421, 1.296, 23.783], [5.233, 8.291, 23.832], [4.913, 8.253, 18.4], [9.044, 1.293, 22.299], [8.83, 1.257, 20.155], [2.379, 3.047, 21.823], [7.631, 6.546, 21.813], [7.423, 6.626, 19.743], [10.088, 7.848, 16.266], [2.421, 8.295, 23.78], [3.793, 8.292, 22.309], [8.796, 8.187, 20.143], [9.979, 8.03, 18.218], [5.234, 4.792, 23.831], [7.673, 8.294, 23.768], [3.331, 7.002, 17.964], [2.061, 9.784, 19.495], [7.063, 5.389, 16.819], [10.479, 8.291, 23.828], [4.905, 3.042, 22.019], [0.83, 8.306, 20.05], [6.381, 10.041, 23.401], [9.044, 8.292, 22.298], [8.709, 1.516, 17.167], [7.631, 9.862, 14.86], [0.793, 6.44, 18.233], [4.905, 6.541, 22.017], [3.792, 4.792, 22.31], [2.379, 10.048, 21.824], [8.509, 4.86, 20.185], [5.123, 1.247, 16.853], [3.504, 8.264, 15.355], [2.414, 5.406, 16.112], [5.801, 8.316, 14.785], [6.951, 5.564, 13.63], [9.597, 1.774, 14.128], [1.4, 9.067, 17.694], [3.485, 2.498, 12.283], [3.94, 5.058, 17.791], [5.967, 9.041, 16.916], [6.023, 6.316, 15.387], [0.122, 3.058, 11.74], [1.16, 2.087, 13.296], [3.934, 10.115, 18.552], [4.111, 2.027, 19.449], [0.29, 3.627, 15.994], [9.477, 8.404, 14.225], [2.747, 8.51, 13.264], [7.589, 0.847, 13.206], [4.882, 2.78, 15.237]]}, "structure_after_r2SCAN": {"cell_angstrom": [10.5, 10.5, 29.0], "elements": "O O O O O O Si O Si Si Si O O O O O Si Si Si O O O O O O Si Si Si O O O Si O O O O Si O O O O Si O O O O Si Si O O Si Si O O Si O O O O O Si Si Si Si O O O Si O O O Si O O Hf O O Hf O Hf O O O Hf O Hf O O O O Hf O Hf Hf Hf Hf O O O O O O Hf O O O Hf O Hf O O O O Hf O O Hf Hf O O O Hf O O Hf O Hf O O O Hf Hf O O O Hf Hf O O O O Hf O O O O O Tb Sc O O O Sc O O O Tb O O O Tb Tb Tb Tb", "tags": "10111001101101000101001001100010000101111001000010001111001111100101010121112212222122111221211121121122211112112222121221122112211122122111222111111111111111111111", "positions_angstrom": [[7.835, 2.532, 9.886], [5.072, 6.774, 6.466], [6.109, 4.726, 9.408], [7.978, 4.395, 11.537], [0.262, 8.122, 11.798], [7.881, 7.636, 6.129], [1.552, 8.604, 6.471], [6.47, 8.537, 10.849], [4.593, 5.452, 9.592], [4.148, 9.952, 6.304], [7.369, 8.744, 9.537], [4.523, 7.04, 9.969], [2.979, 3.093, 6.373], [2.269, 0.2, 12.596], [3.766, 5.393, 8.196], [9.77, 1.144, 8.56], [4.413, 2.364, 6.604], [4.375, 0.652, 18.116], [8.202, 1.289, 8.964], [3.796, 4.551, 10.683], [1.189, 4.68, 7.955], [5.832, 3.13, 6.296], [9.062, 9.95, 12.04], [2.469, 7.542, 7.336], [9.342, 5.638, 5.407], [0.951, 6.631, 11.501], [3.611, 0.881, 11.939], [9.357, 4.074, 5.854], [6.7, 7.83, 8.32], [0.802, 9.751, 7.335], [1.084, 6.55, 9.881], [0.252, 5.694, 8.816], [4.373, 0.968, 5.756], [9.897, 6.681, 7.815], [2.63, 5.498, 5.872], [5.859, 6.006, 11.763], [3.447, 0.871, 8.758], [5.775, 2.94, 11.295], [0.478, 9.961, 9.994], [4.85, 4.052, 13.357], [10.293, 5.621, 12.064], [7.42, 2.819, 6.576], [1.883, 1.278, 8.574], [2.345, 6.614, 12.203], [0.444, 3.66, 5.766], [4.423, 2.023, 8.193], [1.805, 4.212, 6.498], [0.62, 0.262, 8.574], [0.844, 7.772, 14.3], [3.784, 10.035, 7.896], [9.432, 7.019, 6.275], [6.34, 7.835, 6.743], [4.917, 0.706, 12.908], [9.743, 4.749, 9.67], [5.342, 7.449, 11.331], [2.287, 2.592, 14.722], [8.34, 2.939, 5.168], [7.462, 1.465, 7.51], [4.644, 8.239, 12.559], [3.772, 0.552, 10.336], [4.381, 3.641, 11.878], [9.631, 4.376, 11.241], [1.528, 3.545, 15.822], [3.541, 6.37, 6.921], [8.438, 3.956, 7.252], [7.522, 10.387, 9.447], [2.795, 9.296, 5.598], [6.896, 3.745, 10.446], [5.598, 9.187, 6.178], [8.901, 8.304, 9.888], [0.24, 7.899, 5.732], [9.882, 9.154, 10.891], [7.036, 2.621, 21.535], [4.958, 3.774, 16.494], [1.614, 6.305, 19.422], [7.828, 6.322, 17.705], [7.035, 9.622, 21.536], [3.197, 0.868, 22.032], [5.924, 0.325, 18.589], [0.532, 6.116, 23.127], [7.079, 0.87, 23.492], [9.564, 6.118, 21.734], [9.563, 2.618, 21.736], [8.49, 2.66, 18.956], [1.826, 4.367, 23.504], [0.532, 2.616, 23.128], [8.146, 9.271, 17.705], [7.77, 3.579, 17.33], [6.739, 1.602, 14.975], [7.079, 4.369, 23.49], [5.786, 2.616, 23.122], [2.981, 7.838, 19.873], [8.449, 4.368, 22.02], [1.684, 2.573, 19.273], [1.427, 7.137, 16.082], [7.27, 9.601, 19.458], [9.886, 0.867, 23.548], [7.49, 7.116, 13.584], [2.097, 3.079, 17.299], [4.64, 0.866, 23.553], [-0.166, 3.134, 18.931], [5.321, 5.752, 18.213], [0.532, 9.616, 23.128], [9.885, 4.368, 23.55], [1.786, 6.12, 21.546], [7.642, 4.26, 14.871], [8.56, 2.61, 15.557], [5.79, 8.044, 19.459], [6.844, 0.049, 16.47], [9.562, 9.617, 21.737], [2.676, 4.469, 19.646], [1.09, 0.722, 19.45], [4.31, 9.617, 21.74], [5.786, 6.116, 23.121], [1.827, 0.87, 23.505], [4.639, 7.866, 23.553], [4.43, 7.902, 18.037], [8.449, 0.867, 22.02], [8.313, 0.821, 19.906], [1.784, 2.622, 21.545], [7.037, 6.121, 21.535], [6.914, 6.202, 19.468], [9.669, 7.423, 16.015], [1.827, 7.869, 23.502], [3.199, 7.867, 22.031], [8.264, 7.763, 19.883], [9.487, 7.609, 17.95], [4.639, 4.367, 23.553], [7.078, 7.868, 23.49], [2.885, 6.567, 17.733], [1.597, 9.379, 19.229], [6.604, 5.02, 16.547], [9.885, 7.866, 23.55], [4.31, 2.617, 21.74], [0.322, 7.9, 19.732], [5.786, 9.616, 23.122], [8.45, 7.867, 22.02], [8.37, 1.256, 17.079], [7.367, 9.602, 14.693], [0.358, 6.045, 17.918], [4.311, 6.116, 21.739], [3.197, 4.366, 22.032], [1.784, 9.623, 21.546], [7.972, 4.43, 19.891], [4.731, 0.88, 16.543], [3.249, 7.961, 15.334], [2.054, 5.08, 15.797], [5.589, 8.05, 14.617], [6.708, 5.331, 13.415], [9.186, 1.47, 13.948], [0.99, 8.703, 17.423], [3.223, 2.485, 12.048], [3.544, 4.638, 17.548], [5.651, 8.762, 16.718], [5.7, 6.026, 15.118], [-0.167, 3.025, 11.69], [0.729, 1.884, 13.222], [3.504, 9.757, 18.284], [3.653, 1.736, 19.047], [-0.024, 3.278, 15.507], [9.204, 8.21, 14.041], [2.536, 8.485, 13.264], [7.336, 0.592, 13.049], [4.564, 2.365, 14.833]]}, "notes_on_the_results": {"known_limit": "Where our DFT code holds a lanthanide's 4f shell in the core, it uses pslibrary's PAW files with an added f projector. That projector was set by agreement with VASP, so a repeat in VASP isn't wholly independent. "}, "run_times": ["melt and quench of 2 cells with the learned potential PET-MAD, 64 runs (164 atoms): 1,965 to 4,419 s each on 4 vCPUs (AMD EPYC, Intel Xeon).", "r²SCAN relaxation in our DFT code, 128 runs (164 atoms): 109 to 863 s each on 16 vCPUs (AMD EPYC, Intel Xeon).", "HSE06 single point in our DFT code, 4 runs (164 atoms): 542 to 845 s each on 16 vCPUs (AMD EPYC, Intel Xeon)."]}